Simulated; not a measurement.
{"formula": "La5Zn", "space_group": "P4/mmm", "property": "optical response and colour of a metal", "method": {"name": "r²SCAN", "program": "dft", "known_error": "In our tests on 21 metals, its reflectance near 633 nm missed the measured one by 4 percentage points in the median, but by 19 to 28 in copper, TiN and AuAl₂, and in an earlier test by 38 in VN."}, "notes": ["The spectrum is that of independent particles, without local fields or spin–orbit coupling. The free electrons' damping isn't calculated, but taken as 0.1 eV. The transitions between bands are smeared by 0.1 eV, and their lifetimes, which would smooth peaks and dips, are left out.", "A reflectance is a flat surface's at normal incidence, and the colour is that of its mirror reflection in daylight. They and ε are means over polarisations. The film is free-standing and has that mean ε, and the sunlight is AM1.5G. The sphere is far smaller than the wavelength, and a value for a range is a mean over photon energy.", "These are the figures of the magnetic order that is given, and can change much with that order. The plasma energy and colour can be far off if the moments are false. r²SCAN misplaces the f levels of La, so the transitions from or to them are unreliable.", "The lowest plasmon is taken as the first energy at which ε₁ rises through zero with an ε₂ under 2, or under 5 if that zero is sharp. The strongest peak of energy loss can lie far higher. Over 8 eV ε₁ often grazes zero, so the plasmon can be many eV wide, and another zero could have counted. Its energy hasn't been tested against measurement.", "The remaining notes are on the crystal's structure and ground state.", "r²SCAN can give a metal moments that are too large, or that the real one lacks, and can choose the wrong order."], "structure": {"cell": {"a": 3.808, "c": 14.276}, "sites": [["La", "1a", 0, 0, 0], ["La", "2g", 0, 0, 0.3732], ["La", "2h", 0.5, 0.5, 0.1845], ["Zn", "1d", 0.5, 0.5, 0.5]], "relaxed_in": "r²SCAN", "starting_structure": "a calculated one from the Alexandria database"}, "values": {"unscreened_plasma_energy_of_free_electrons_eV": 3.11, "least_unscreened_plasma_energy_over_polarisations_eV": 2.08, "polarisation_of_plasmon_and_onset": "across c", "lowest_plasmon_eV": 9.34, "interband_onset_eV": null, "reflectance_percent": {"450 nm": 67, "550 nm": 64, "633 nm": 63, "650 nm": 64}, "permittivity_at_633_nm": {"ε1": -8.5, "ε2": 22}, "interband_ε2": {"0.5 eV": 67, "0.75 eV": 44, "1 eV": 43, "1.25 eV": 40, "1.5 eV": 34, "2 eV": 22, "3 eV": 9.1, "5 eV": 3.2}, "plasmonic_quality_−ε1/ε2_at_633_nm": 0.38, "colour_CIELAB": {"L*": 84, "a*": 1, "b*": -2, "C*": 2}, "sunlight_absorbed_by_an_opaque_piece_percent": 35, "daylight_through_a_10_nm_film_percent": 21, "width_of_hyperbolic_range_eV": 0.0, "absorption_of_a_small_sphere_in_water_um2_per_um3": {"400 to 700 nm": 15, "700 to 1350 nm": 3.9}, "mean_interband_ε2_from_800_to_2500_nm": 43}, "ground_state": {"method": "r²SCAN", "program": "dft", "energy_above_hull_meV_per_atom": 0, "magnetic_order": "antiferromagnetic"}, "notes_on_the_results": {"notes": ["The free electrons' plasma energy is 3.11 eV (3.5 across c and 2.1 along c). The plasmon is given for light polarised across c, where the crystal conducts best. That polarisation's ε₁ first rises through zero at 0.93 eV, but with an ε₂ of 42 that is too damped to count as a plasmon. The lowest zero that is sharp, or has little loss, is the plasmon at 9.34 eV.", "For light polarised across c, the ε₂ of the transitions between bands is already over 1 at 0.3 eV, the lowest energy that is looked at, so no onset is given. A clear window, in which it stays under 1 just above the plasmon, is looked for only where the plasmon lies under 5 eV.", "At 633 nm, depending on the polarisation, it reflects 62% across c and 66% along c, a contrast of 5 points by the unrounded values.", "The absorption of a small sphere of it in water has no strong, clear peak between 0.5 and 5 eV, but rises to 166 μm² per μm³ by 5 eV. The sphere's plasmon needs ε₁ near −3.5 and a small ε₂.", "From 1.08 eV to 1.54 eV, ε₁ is negative for one polarisation and positive for another, and that is the widest of several such stretches. But to count as hyperbolic it has to be larger in size than ε₂ in both, and no such range is 0.05 eV wide. Within that stretch it comes nearest at 1.40 eV, where ε is −11 + 35i across c and 4.7 + 38i along c."]}, "run_times": {"this_property": ["r²SCAN single point with independent-particle optics (6 atoms, 486 k-points, 152 bands, k·p interpolation between the k-points, spin-polarised): 5.0 min on 4 vCPUs (AMD EPYC)."]}}